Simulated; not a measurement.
{"series": "The ions of ReOₙ(NH2), in the gas", "what_changes": "the number of O ligands, n", "about": "These values are gathered from the members' own records, and the series may have further members that aren't given here. A pair of members is compared in the methods that have both. The methods disagree on it if two put it in opposite orders, each by more than any stated margin, and it's otherwise too close to tell if one is within that margin. Signs are counted likewise. A percentage is null where the mean size is within the margin. Agreement between methods doesn't show that they're right.", "quantities": [{"quantity": "the vertical ionisation energy, in eV", "methods_and_checks": ["Single points in PySCF, in a triple-zeta basis with diffuse functions (quadruple zeta for CCSD(T)), on ωB97X-D3(BJ) structures, with a shared spin–orbit shift and, unless the value is vertical, zero-point energy. A member may never have been made. The check that follows covers only the members that are marked as within it. On 24 measured vertical ionisation energies of transition metals' compounds (d⁰ and d¹⁰ halides and oxides, metallocenes and two carbonyls), ωB97M-V is off by a mean of 0.22 eV (2.3%), which passes the limit of 5% that was set beforehand, as do its trends."], "members": [{"member": "Re(NH2)", "ωB97M-V": 7.39, "PBE0-D3(BJ)": 7.02, "r²SCAN-D4": 6.94, "B2GP-PLYP-D3(BJ)": 7.24, "CCSD(T)": 7.22}, {"member": "ReO(NH2)", "ωB97M-V": 8.12, "PBE0-D3(BJ)": 7.88, "r²SCAN-D4": 7.81, "B2GP-PLYP-D3(BJ)": 7.9, "CCSD(T)": 7.92}, {"member": "ReO2(NH2)", "ωB97M-V": 9.19, "PBE0-D3(BJ)": 9.0, "r²SCAN-D4": 8.84, "B2GP-PLYP-D3(BJ)": 9.01, "CCSD(T)": 8.99}, {"member": "ReO3(NH2)", "note": "In the reference determinant of B2GP-PLYP-D3(BJ), ReO3(NH2)⁺ at the neutral's structure is a mixture of spins (⟨S²⟩ is 0.93, against 0.75 for a pure doublet), which makes B2GP-PLYP-D3(BJ) less sure.", "ωB97M-V": 11.2, "PBE0-D3(BJ)": 11.04, "r²SCAN-D4": 10.87, "B2GP-PLYP-D3(BJ)": 11.26, "CCSD(T)": 11.06}], "agreement": {"margin": 0.05, "all methods": {"on_each_member's_sign": {"agree": 4, "disagree": 0}, "on_each_pair's_order": {"agree": 6, "disagree": 0}}, "PBE0-D3(BJ) against ωB97M-V": {"on_each_member's_sign": {"agree": 4, "disagree": 0}, "on_each_pair's_order": {"agree": 6, "disagree": 0}, "mean_difference": -0.24, "mean_absolute_difference_as_percent_of_the_mean_size": 2.7, "mean_absolute_difference_in_changes_between_members_as_percent_of_their_mean_size": 5.4}, "r²SCAN-D4 against ωB97M-V": {"on_each_member's_sign": {"agree": 4, "disagree": 0}, "on_each_pair's_order": {"agree": 6, "disagree": 0}, "mean_difference": -0.36, "mean_absolute_difference_as_percent_of_the_mean_size": 4.0, "mean_absolute_difference_in_changes_between_members_as_percent_of_their_mean_size": 3.5}, "B2GP-PLYP-D3(BJ) against ωB97M-V": {"on_each_member's_sign": {"agree": 4, "disagree": 0}, "on_each_pair's_order": {"agree": 6, "disagree": 0}, "mean_difference": -0.122, "mean_absolute_difference_as_percent_of_the_mean_size": 1.7, "mean_absolute_difference_in_changes_between_members_as_percent_of_their_mean_size": 7.0}, "CCSD(T) against ωB97M-V": {"on_each_member's_sign": {"agree": 4, "disagree": 0}, "on_each_pair's_order": {"agree": 6, "disagree": 0}, "mean_difference": -0.177, "mean_absolute_difference_as_percent_of_the_mean_size": 2.0, "mean_absolute_difference_in_changes_between_members_as_percent_of_their_mean_size": 1.7}}}, {"quantity": "the adiabatic ionisation energy, in eV", "methods_and_checks": ["Single points in PySCF, in a triple-zeta basis with diffuse functions (quadruple zeta for CCSD(T)), on ωB97X-D3(BJ) structures, with a shared spin–orbit shift and, unless the value is vertical, zero-point energy. A member may never have been made. Each ion has the lowest form that any start reached. Other isomers weren't searched for, and may lie lower. The check that follows covers only the members that are marked as within it. On 23 measured adiabatic ionisation energies of transition metals' compounds (small oxides, carbonyls, Cp compounds and three monofluorides), ωB97M-V is off by a mean of 0.22 eV (2.9%), which passes the limit of 5% that was set beforehand, as do its trends."], "members": [{"member": "Re(NH2)", "ωB97M-V": 7.34, "PBE0-D3(BJ)": 6.97, "r²SCAN-D4": 6.91, "B2GP-PLYP-D3(BJ)": 7.2, "CCSD(T)": 7.2}, {"member": "ReO(NH2)", "ωB97M-V": 8.08, "PBE0-D3(BJ)": 7.85, "r²SCAN-D4": 7.79, "B2GP-PLYP-D3(BJ)": 7.89, "CCSD(T)": 7.93}, {"member": "ReO2(NH2)", "ωB97M-V": 9.08, "PBE0-D3(BJ)": 8.88, "r²SCAN-D4": 8.74, "B2GP-PLYP-D3(BJ)": 8.85, "CCSD(T)": 8.95}, {"member": "ReO3(NH2)", "ωB97M-V": 10.88, "PBE0-D3(BJ)": 10.81, "r²SCAN-D4": 10.71, "B2GP-PLYP-D3(BJ)": 10.84, "CCSD(T)": 10.76}], "agreement": {"margin": 0.05, "all methods": {"on_each_member's_sign": {"agree": 4, "disagree": 0}, "on_each_pair's_order": {"agree": 6, "disagree": 0}}, "PBE0-D3(BJ) against ωB97M-V": {"on_each_member's_sign": {"agree": 4, "disagree": 0}, "on_each_pair's_order": {"agree": 6, "disagree": 0}, "mean_difference": -0.218, "mean_absolute_difference_as_percent_of_the_mean_size": 2.5, "mean_absolute_difference_in_changes_between_members_as_percent_of_their_mean_size": 8.0}, "r²SCAN-D4 against ωB97M-V": {"on_each_member's_sign": {"agree": 4, "disagree": 0}, "on_each_pair's_order": {"agree": 6, "disagree": 0}, "mean_difference": -0.307, "mean_absolute_difference_as_percent_of_the_mean_size": 3.5, "mean_absolute_difference_in_changes_between_members_as_percent_of_their_mean_size": 7.1}, "B2GP-PLYP-D3(BJ) against ωB97M-V": {"on_each_member's_sign": {"agree": 4, "disagree": 0}, "on_each_pair's_order": {"agree": 6, "disagree": 0}, "mean_difference": -0.15, "mean_absolute_difference_as_percent_of_the_mean_size": 1.7, "mean_absolute_difference_in_changes_between_members_as_percent_of_their_mean_size": 5.3}, "CCSD(T) against ωB97M-V": {"on_each_member's_sign": {"agree": 4, "disagree": 0}, "on_each_pair's_order": {"agree": 6, "disagree": 0}, "mean_difference": -0.135, "mean_absolute_difference_as_percent_of_the_mean_size": 1.5, "mean_absolute_difference_in_changes_between_members_as_percent_of_their_mean_size": 0.9}}}, {"quantity": "the adiabatic electron affinity, in eV", "methods_and_checks": ["Single points in PySCF, in a triple-zeta basis with diffuse functions (quadruple zeta for CCSD(T)), on ωB97X-D3(BJ) structures, with a shared spin–orbit shift and, unless the value is vertical, zero-point energy. A member may never have been made. Each ion has the lowest form that any start reached. Other isomers weren't searched for, and may lie lower. The check that follows covers only the members that are marked as within it. On 36 measured adiabatic electron affinities of transition metals' compounds (mostly oxides and carbonyls, with only two halides), ωB97M-V is off by a mean of 0.20 eV (9.8%), which passes the limit of 12% that was set beforehand, as do its trends."], "members": [{"member": "Re(NH2)", "note": "Re(NH2)⁻ keeps 1 imaginary mode, of up to 160i cm⁻¹, which pushing the atoms that way didn't remove.", "ωB97M-V": 0.67, "PBE0-D3(BJ)": 0.68, "r²SCAN-D4": 0.7, "B2GP-PLYP-D3(BJ)": 0.63, "CCSD(T)": 0.84}, {"member": "ReO(NH2)", "note": "The quartet of ReO(NH2)⁻ lies too close to its doublet to be sure of its spin.", "ωB97M-V": 1.4, "PBE0-D3(BJ)": 1.33, "r²SCAN-D4": 1.3, "B2GP-PLYP-D3(BJ)": 1.44, "CCSD(T)": 1.51}, {"member": "ReO2(NH2)", "ωB97M-V": 1.62, "PBE0-D3(BJ)": 1.54, "r²SCAN-D4": 1.45, "B2GP-PLYP-D3(BJ)": 1.41, "CCSD(T)": 1.52}, {"member": "ReO3(NH2)", "ωB97M-V": 1.53, "PBE0-D3(BJ)": 1.39, "r²SCAN-D4": 1.26, "B2GP-PLYP-D3(BJ)": 1.18, "CCSD(T)": 1.37}], "agreement": {"margin": 0.05, "all methods": {"on_each_member's_sign": {"agree": 4, "disagree": 0}, "on_each_pair's_order": {"agree": 4, "disagree": 1, "too_close_to_tell": 1}}, "PBE0-D3(BJ) against ωB97M-V": {"on_each_member's_sign": {"agree": 4, "disagree": 0}, "on_each_pair's_order": {"agree": 6, "disagree": 0}, "mean_difference": -0.07, "mean_absolute_difference_as_percent_of_the_mean_size": 5.7, "mean_absolute_difference_in_changes_between_members_as_percent_of_their_mean_size": 15.4}, "r²SCAN-D4 against ωB97M-V": {"on_each_member's_sign": {"agree": 4, "disagree": 0}, "on_each_pair's_order": {"agree": 5, "disagree": 0, "too_close_to_tell": 1}, "mean_difference": -0.128, "mean_absolute_difference_as_percent_of_the_mean_size": 10.9, "mean_absolute_difference_in_changes_between_members_as_percent_of_their_mean_size": 32.6}, "B2GP-PLYP-D3(BJ) against ωB97M-V": {"on_each_member's_sign": {"agree": 4, "disagree": 0}, "on_each_pair's_order": {"agree": 4, "disagree": 1, "too_close_to_tell": 1}, "mean_difference": -0.14, "mean_absolute_difference_as_percent_of_the_mean_size": 12.3, "mean_absolute_difference_in_changes_between_members_as_percent_of_their_mean_size": 45.0}, "CCSD(T) against ωB97M-V": {"on_each_member's_sign": {"agree": 4, "disagree": 0}, "on_each_pair's_order": {"agree": 4, "disagree": 1, "too_close_to_tell": 1}, "mean_difference": 0.005, "mean_absolute_difference_as_percent_of_the_mean_size": 10.3, "mean_absolute_difference_in_changes_between_members_as_percent_of_their_mean_size": 40.3}}}, {"quantity": "the peak of the total cross section for ionisation by electrons, in Å²", "methods_and_checks": ["The binary-encounter-Bethe (BEB) model, on PySCF's Hartree–Fock orbitals with its threshold moved to DFT's ionisation energy, or on G₀W₀'s levels from ωB97X-D3(BJ). Both have core potentials beyond Ne. On 1 measured peak cross section of a transition metal's compound, BEB on Hartree–Fock's levels is off by 0.30 Å² (2.0%), but that is too few to judge."], "members": [{"member": "Re(NH2)", "BEB on Hartree–Fock's levels": 8.32, "BEB on G₀W₀'s levels": 10.4}, {"member": "ReO(NH2)", "BEB on Hartree–Fock's levels": 8.91, "BEB on G₀W₀'s levels": 10.5}, {"member": "ReO2(NH2)", "BEB on Hartree–Fock's levels": 9.25, "BEB on G₀W₀'s levels": 10.8}, {"member": "ReO3(NH2)", "BEB on Hartree–Fock's levels": 9.6, "BEB on G₀W₀'s levels": 11.6}], "agreement": {"BEB on G₀W₀'s levels against BEB on Hartree–Fock's levels": {"on_each_member's_sign": {"agree": 4, "disagree": 0}, "on_each_pair's_order": {"agree": 6, "disagree": 0}, "mean_difference": 1.81, "mean_absolute_difference_as_percent_of_the_mean_size": 20.0, "mean_absolute_difference_in_changes_between_members_as_percent_of_their_mean_size": 47.8}}}, {"quantity": "the mean static electronic polarisability, in Å³", "methods_and_checks": ["ωB97M-V without its VV10 term, in PySCF, with all electrons in x2c-TZVPPall and diffuse functions. The polarisability is the electronic part alone, from the dipole in small static fields. The check that follows covers only the members that are marked as within it. On 16 measured polarisabilities (of hydrides, halides, three metallocenes and OsO4), ωB97M-V is off by a mean of 0.31 Å³ (3.6%), which passes the limit of 6% that was set beforehand, as do its trends."], "members": [{"member": "Re(NH2)", "ωB97M-V": 10.7}, {"member": "ReO(NH2)", "ωB97M-V": 9.23}, {"member": "ReO2(NH2)", "ωB97M-V": 8.03}, {"member": "ReO3(NH2)", "ωB97M-V": 8.2}]}]}